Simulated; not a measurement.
{"formula": "PdCrTe3", "space_group": "R-3", "property": "altermagnetism and spin splitting", "method": {"name": "r²SCAN", "program": "dft", "known_error": "Its classing of a given order agreed with a second analysis for all 137 antiferromagnets in our tests, so it is as sure as the calculated order and structure."}, "notes": ["The values leave out spin–orbit coupling.", "The remaining notes are on the crystal's structure and ground state.", "r²SCAN can give a metal moments that are too large, or that the real one lacks, and can choose the wrong order."], "values": {"is_altermagnet": false, "largest_spin_moment_within_a_sphere_μB": 3.19}, "structure": {"cell": {"a": 7.039, "c": 17.412}, "sites": [["Pd", "6c", 0, 0, 0.1562], ["Cr", "6c", 0, 0, 0.3436], ["Te", "18f", -0.0031, 0.3146, 0.252]], "relaxed_in": "r²SCAN", "starting_structure": "a calculated one from the Alexandria database"}, "ground_state": {"method": "r²SCAN", "program": "dft", "energy_above_hull_meV_per_atom": 91, "magnetic_order": "antiferromagnetic"}, "notes_on_the_results": {"notes": ["In the calculated order, spins are parallel out to 4.08 Å, and opposed in all of the Cr–Cr pairs at 5.45 Å and in none at 7.04 Å. The real crystal's pattern can be another.", "It isn't an altermagnet, since a translation takes one spin's atoms to the other's, which makes the two spins' bands the same at every k-point. None of the orders that were searched is one."]}}